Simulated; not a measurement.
{"formula": "NaInO2", "space_group": "R-3m", "property": "relaxed structure and ground state", "method": {"name": "LAK", "program": "VASP 6.6.1", "in_general": "The crystal is relaxed with density functional theory in VASP, a plane-wave PAW code, using LAK, a meta-GGA functional, with spin. DFT starts from a learned potential's guess (PET-MAD or PET-OMat) where that lies near the starting structure, and from the starting structure too where the guess goes far. A few collinear magnetic orders are tried wherever a moment survives, and the relaxation keeps the starting symmetry unless such an order lowers it. All this is at 0 K, for perfectly ordered crystals, without zero-point energy, spin–orbit coupling, a Hubbard U or long-range dispersion forces. VASP gives the energies, forces and stresses, and our own optimiser moves the atoms and the cell, with the stress corrected for the finite cutoff."}, "structure": {"cell": {"a": 3.268, "c": 16.264}, "sites": [["Na", "3a", 0, 0, 0], ["In", "3b", 0, 0, 0.5], ["O", "6c", 0, 0, 0.2387]], "relaxed_in": "LAK", "starting_structure": "a calculated one from the Materials Project", "before_relaxation": {"space_group": "R-3m", "cell": {"a": 3.246, "c": 16.278}, "sites": [["Na", "3a", 0, 0, 0], ["In", "3b", 0, 0, 0.5], ["O", "6c", 0, 0, 0.2384]]}}, "values": {"volume_Å3_per_atom": 12.54, "density_g_per_cm3": 5.62, "formation_energy_eV_per_atom": -1.957, "band_gap_eV": 2.82, "least_direct_gap_eV": 2.91, "magnetic_order": "none"}, "notes_on_the_results": {"notes": ["Relaxed NaInO₂: space group R-3m, 4 atoms in the primitive cell, 12.54 Å³ per atom, 5.62 g/cm³", "Neighbours: Na has 6 O at 2.44 Å [NaO₆ octahedron, angles 84 to 96°]. In has 6 O at 2.22 Å [InO₆ octahedron, angles 85 to 95°]. O has 3 In at 2.22 Å and 3 Na at 2.44 Å. The shortest Na–Na distance is 3.27 Å, In–In 3.27 Å and Na–In 3.30 Å.", "Formation energy: −1.957 eV per atom, from bcc Na (space group Im-3m), tetragonal In (space group I4/mmm) and O₂ molecules.", "Magnetism: no moments survive from a start with parallel spins.", "Band gap (LAK): 2.82 eV, indirect, from the zone-boundary point k = (0, 0, 1.5) to Γ. The least direct gap is 2.91 eV, at Γ. Here k is in the reciprocal axes of the conventional cell."]}, "run_times": {"this_calculation": ["VASP, LAK single point, 2 runs (4 atoms): 52 s (108 k-points, spin-polarised, light settings) and 78 s (500 k-points) on 4 vCPUs (AMD EPYC).", "The learned potential PET-OMat, finite-difference Hessian to precondition DFT's relaxation (4 atoms): 9 s on 4 vCPUs (AMD EPYC).", "VASP, LAK relaxation (4 atoms, 108 k-points, 3 steps): 2.2 min on 4 vCPUs (AMD EPYC).", "VASP, LAK single point with band energies (4 atoms, 196 k-points, bands at 169 k-points): 3.0 min on 4 vCPUs (AMD EPYC).", "Together these used 30 vCPU-minutes."]}}